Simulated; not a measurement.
{"material": "amorphous SiO₂/largely crystalline HfO₂ with an oxide layer of 50% Tb and 50% Ti", "family": "dipole layers between amorphous silica and largely crystalline hafnia", "design": {"dopant": "Tb", "codopant": "Ti", "share": 50}, "added_cations_1e14_per_cm2": {"Tb": 3.63, "Ti": 3.63}, "method": "Learned potentials made this structure. NEP89 quenched the two films, and PET-MAD relaxed them, and then, with every mass set to 25 u, melted the middle of the stack at 5000 K, held it at 3200 K for 4.5 ps, cooled it to 1400 K in 9 ps and then to 100 K, and relaxed it. r²SCAN in our DFT code at 500 eV (PAW, Γ point, dipole correction) then relaxed it for up to 12 steps, towards 0.12 eV/Å. Atoms tagged 0 stayed where the potentials put them, and those tagged 2 moved as one body. The undoped stacks' and crystalline oxides' values were calculated beforehand in our DFT code, with the same PAW files. A threshold shift is the vacuum step of a blank, which is the same stack with a layer of HfO₂, less this stack's. The learned potential is poor for open 4f shells, so it melted Y in place of Tb, and only the DFT relaxation tells the two apart. There Tb is trivalent, with its 4f electrons held in the core, so their levels are left out of the gap.", "check_against_measurements": "This method missed its check: for six elements, differences between mean shifts were 0.32 V off, where 0.25 was allowed and predicting no change gives 0.44. That supports a large change's direction, and not its size. The other quantities are unchecked. No measured shift was compared for Tb. Measured with Ti alone, in other stacks: about +0.25 V for 1 nm of its oxide (Maeng et al., Applied Physics Letters 96, 082905, 2010).", "limits": "There is no silicon channel, gate metal or fixed charge, and the layer was put at the interface by hand. The potentials have no explicit long-range electrostatics. PET-MAD's energies favour large dipoles more than r²SCAN's do, so it probably exaggerates differences between layers. The slab's free faces can set its gap. The melt's height is fixed by an assumed volume for each oxide, which the added thickness mostly repeats.", "note": "This is one small glass. Its step scatters from glass to glass by 0.6 to 1.2 V, depending on the layer, so only the mean of many is a prediction. A state's shares are as our DFT code divides it among the atoms, and another division would give other shares.", "caution": "Some of these results are doubtful; see the notes after them.", "zero_of_the_shifts": "The blank only adds HfO₂ to HfO₂, which should shift nothing, yet its vacuum step lies 0.26 ± 0.05 V from that of the stack with no layer, for an unknown cause. So the zero of these shifts is unsure by about that much, and those from the blank were mostly more negative than the measured ones. This layer's mean shift is negative from the blank and positive from the stack with no layer, so the calculation doesn't show which way it moves a threshold.", "threshold_shift_of_all_cells_V": {"mean": -0.234, "standard_error": 0.068, "cells": 128, "mean_from_the_stack_with_no_layer": 0.031}, "r2SCAN": {"vacuum_step_hafnia_less_silica_eV": -2.037, "slab_gap_eV": 3.646, "highest_filled_state_shares": {"O": 0.94, "Si": 0.03, "Hf": 0.0, "Tb": 0.02, "Ti": 0.01}, "lowest_empty_state_shares": {"O": 0.2, "Si": 0.01, "Hf": 0.06, "Tb": 0.0, "Ti": 0.73}, "threshold_shift_V": 0.342, "largest_force_left_eV_per_angstrom": 0.105, "dopants": {"Tb": {"effective_coordination_number": 5.13, "oxygen_bond_angstrom": 2.251, "share_of_its_oxygens_on_Si": 0.6, "share_of_its_oxygens_on_Hf": 0.35}, "Ti": {"effective_coordination_number": 3.99, "oxygen_bond_angstrom": 1.846, "share_of_its_oxygens_on_Si": 0.2, "share_of_its_oxygens_on_Hf": 0.6}}, "Si_O_Si_bridges": 42, "oxygens_on_one_Si": 12, "O_O_bonds": 0}, "structure_from_the_learned_potentials": {"cell_angstrom": [10.5, 10.5, 29.0], "elements": "O O O O O Si Si O O O O O O O Si O O Si O O O Si Si Si Si O O Si O O O Si O Si O O O O O O O Si O O O Si O Si O O Si Si O O Si O Si O O Si Si O O O Si O Si O O Si O Si O O O O Hf Hf O Hf Hf O O O O O O O O Hf O O Hf Hf O Hf O Hf Hf O O O Hf O Hf Hf O Hf O Hf O O O O Hf O Hf Hf O Hf O Hf O Hf O O O O O O O O O O O O O O O Hf Hf Hf O O O Tb O O Ti Tb Ti Ti O O O O O O O O Ti O O Tb O Tb", "tags": "0001000011000001111000010111010011111001001001101011111011010011100111102112122122111112222121222111112112221121221212221112111222121122212121121111111111111111111111", "positions_angstrom": [[8.595, 2.858, 5.299], [7.49, 2.323, 7.609], [4.572, 2.184, 7.893], [9.88, 0.19, 14.76], [8.938, 7.068, 8.55], [7.246, 3.088, 6.2], [4.482, 1.883, 6.304], [7.182, 4.684, 6.482], [5.437, 2.388, 12.876], [4.232, 7.836, 10.123], [0.291, 10.341, 7.963], [3.583, 8.041, 5.847], [9.866, 8.601, 6.257], [5.073, 6.066, 6.411], [10.054, 2.414, 5.901], [9.715, 4.655, 12.171], [2.107, 6.444, 12.187], [4.096, 2.872, 9.414], [0.915, 2.159, 12.556], [5.875, 2.416, 5.62], [7.478, 7.368, 6.448], [3.532, 6.531, 6.451], [8.811, 2.454, 8.531], [4.795, 8.084, 16.664], [6.568, 6.095, 6.985], [8.943, 3.704, 9.563], [2.851, 2.242, 10.367], [4.608, 3.806, 13.254], [2.935, 6.519, 7.971], [3.703, 4.493, 9.505], [10.207, 0.818, 5.563], [3.209, 9.513, 6.434], [3.108, 3.538, 12.659], [10.055, 8.992, 11.774], [1.651, 7.946, 9.864], [2.811, 10.025, 10.545], [8.94, 1.125, 9.44], [2.65, 5.409, 5.637], [6.499, 6.269, 8.606], [5.466, 2.555, 10.246], [4.184, 0.282, 6.059], [2.167, 3.931, 6.178], [1.128, 5.52, 9.906], [8.343, 9.506, 8.076], [10.048, 2.59, 7.511], [7.66, 6.845, 9.612], [6.627, 0.436, 11.454], [9.527, 10.202, 8.973], [7.86, 5.719, 10.742], [0.786, 3.398, 5.475], [2.426, 2.26, 11.962], [2.451, 9.903, 12.113], [10.005, 9.435, 10.249], [5.998, 8.704, 12.602], [1.203, 6.813, 10.908], [2.064, 4.099, 7.812], [3.053, 8.744, 9.55], [4.939, 6.476, 16.346], [1.741, 9.798, 5.839], [8.605, 4.276, 11.076], [8.673, 8.107, 7.281], [3.147, 9.31, 8.037], [10.315, 7.357, 11.653], [8.607, 9.369, 12.369], [7.133, 9.324, 11.645], [3.262, 2.797, 5.773], [2.335, 5.307, 8.883], [7.282, 8.276, 10.37], [7.637, 3.056, 11.647], [6.358, 2.088, 11.519], [0.861, 9.693, 12.437], [0.245, 10.005, 6.373], [4.131, 2.622, 23.635], [9.914, 7.766, 14.5], [9.741, 7.434, 17.368], [1.69, 2.622, 23.695], [9.415, 0.763, 19.622], [2.839, 4.371, 23.27], [9.339, 7.871, 21.681], [1.497, 9.748, 18.206], [0.251, 6.12, 22.171], [9.38, 9.626, 23.631], [4.98, 6.182, 19.906], [2.547, 5.782, 19.134], [1.297, 7.745, 18.686], [5.467, 9.825, 19.979], [9.27, 2.685, 14.747], [9.379, 2.625, 23.633], [6.938, 2.623, 23.688], [2.838, 0.871, 23.269], [6.619, 0.874, 21.87], [5.08, 4.253, 17.82], [8.085, 4.373, 23.262], [3.85, 4.321, 19.512], [1.69, 9.619, 23.694], [0.252, 2.623, 22.165], [9.342, 0.879, 21.677], [1.525, 2.437, 17.746], [3.988, 0.81, 19.511], [2.736, 0.805, 17.807], [1.287, 2.189, 15.72], [6.921, 0.511, 14.354], [2.838, 7.87, 23.271], [2.563, 4.141, 17.306], [1.079, 5.983, 17.324], [5.501, 6.123, 22.161], [6.615, 4.374, 21.871], [8.086, 7.872, 23.263], [6.207, 8.201, 17.533], [6.366, 2.609, 18.11], [4.091, 0.874, 21.683], [2.83, 9.651, 19.836], [6.939, 6.124, 23.686], [4.132, 9.626, 23.64], [9.655, 7.757, 19.419], [4.09, 7.877, 21.684], [3.311, 7.603, 19.653], [8.088, 0.874, 23.26], [1.367, 0.872, 21.879], [0.254, 9.621, 22.164], [7.484, 2.365, 16.446], [9.338, 4.525, 19.649], [5.289, 2.636, 19.975], [5.501, 2.623, 22.162], [5.334, 0.881, 17.875], [10.479, 4.208, 17.937], [10.205, 2.635, 20.065], [1.365, 4.374, 21.884], [1.692, 6.12, 23.701], [4.134, 6.123, 23.637], [0.186, 9.64, 19.989], [6.94, 9.624, 23.689], [3.655, 8.287, 17.802], [0.151, 0.896, 18.044], [9.336, 4.379, 21.678], [4.088, 4.377, 21.681], [9.38, 6.122, 23.642], [0.107, 6.026, 20.093], [1.367, 7.867, 21.882], [6.766, 9.93, 18.386], [5.5, 9.624, 22.165], [8.911, 4.043, 16.336], [7.643, 5.395, 16.12], [6.617, 7.874, 21.872], [5.186, 5.162, 12.692], [4.986, 10.307, 13.78], [4.702, 9.11, 15.483], [7.637, 1.305, 19.019], [9.82, 8.82, 15.883], [6.658, 6.013, 17.932], [8.187, 0.922, 15.412], [0.27, 1.75, 14.325], [2.697, 2.63, 19.517], [0.995, 9.199, 16.365], [3.037, 0.854, 12.682], [8.2, 6.32, 19.465], [7.86, 4.002, 18.389], [3.355, 8.88, 12.934], [10.473, 5.192, 15.656], [2.415, 6.164, 15.842], [3.797, 4.994, 16.178], [8.226, 9.993, 16.66], [8.316, 9.345, 19.448], [0.238, 5.938, 13.62], [4.374, 3.886, 14.88], [4.404, 7.094, 12.105]]}, "structure_after_r2SCAN": {"cell_angstrom": [10.5, 10.5, 29.0], "elements": "O O O O O Si Si O O O O O O O Si O O Si O O O Si Si Si Si O O Si O O O Si O Si O O O O O O O Si O O O Si O Si O O Si Si O O Si O Si O O Si Si O O O Si O Si O O Si O Si O O O O Hf Hf O Hf Hf O O O O O O O O Hf O O Hf Hf O Hf O Hf Hf O O O Hf O Hf Hf O Hf O Hf O O O O Hf O Hf Hf O Hf O Hf O Hf O O O O O O O O O O O O O O O Hf Hf Hf O O O Tb O O Ti Tb Ti Ti O O O O O O O O Ti O O Tb O Tb", "tags": "0001000011000001111000010111010011111001001001101011111011010011100111102112122122111112222121222111112112221121221212221112111222121122212121121111111111111111111111", "positions_angstrom": [[8.595, 2.858, 5.299], [7.49, 2.323, 7.609], [4.572, 2.184, 7.893], [10.098, 0.023, 14.613], [8.938, 7.068, 8.55], [7.246, 3.088, 6.2], [4.482, 1.883, 6.304], [7.182, 4.684, 6.482], [5.47, 2.249, 12.773], [4.248, 7.792, 10.105], [0.291, 10.341, 7.963], [3.583, 8.041, 5.847], [9.866, 8.601, 6.257], [5.073, 6.066, 6.411], [10.054, 2.414, 5.901], [9.739, 4.574, 12.108], [2.162, 6.429, 12.099], [4.128, 2.876, 9.38], [0.952, 2.111, 12.389], [5.875, 2.416, 5.62], [7.478, 7.368, 6.448], [3.532, 6.531, 6.451], [8.811, 2.454, 8.531], [5.1, 7.854, 16.47], [6.568, 6.095, 6.985], [8.928, 3.725, 9.522], [2.908, 2.182, 10.295], [4.686, 3.683, 13.144], [2.935, 6.519, 7.971], [3.701, 4.489, 9.51], [10.207, 0.818, 5.563], [3.209, 9.513, 6.434], [3.163, 3.471, 12.59], [10.076, 8.938, 11.747], [1.664, 7.96, 9.815], [2.875, 9.992, 10.544], [8.953, 1.13, 9.443], [2.65, 5.409, 5.637], [6.499, 6.269, 8.606], [5.509, 2.566, 10.194], [4.184, 0.282, 6.059], [2.167, 3.931, 6.178], [1.109, 5.521, 9.873], [8.343, 9.506, 8.076], [10.048, 2.59, 7.511], [7.672, 6.818, 9.602], [6.697, 0.388, 11.324], [9.527, 10.202, 8.973], [7.861, 5.699, 10.742], [0.786, 3.398, 5.475], [2.48, 2.202, 11.871], [2.492, 9.845, 12.1], [10.008, 9.423, 10.236], [6.021, 8.695, 12.539], [1.229, 6.822, 10.845], [2.064, 4.099, 7.812], [3.089, 8.724, 9.532], [5.247, 6.255, 16.137], [1.741, 9.798, 5.839], [8.596, 4.246, 11.04], [8.673, 8.107, 7.281], [3.147, 9.31, 8.037], [10.336, 7.313, 11.583], [8.631, 9.295, 12.35], [7.172, 9.293, 11.596], [3.262, 2.797, 5.773], [2.335, 5.307, 8.883], [7.299, 8.245, 10.338], [7.663, 3.009, 11.607], [6.41, 2.023, 11.421], [0.903, 9.626, 12.388], [0.245, 10.005, 6.373], [4.483, 2.356, 23.417], [10.008, 7.638, 14.34], [9.981, 7.268, 17.189], [2.041, 2.355, 23.477], [9.748, 0.504, 19.408], [3.19, 4.105, 23.052], [9.691, 7.604, 21.463], [1.827, 9.489, 17.959], [0.602, 5.854, 21.953], [9.731, 9.36, 23.413], [5.322, 5.922, 19.706], [2.876, 5.544, 18.997], [1.604, 7.495, 18.472], [5.789, 9.555, 19.775], [9.49, 2.507, 14.547], [9.731, 2.359, 23.416], [7.289, 2.357, 23.47], [3.189, 0.605, 23.051], [6.97, 0.607, 21.652], [5.375, 4.019, 17.623], [8.436, 4.106, 23.044], [4.162, 4.072, 19.322], [2.041, 9.353, 23.476], [0.604, 2.356, 21.947], [9.693, 0.613, 21.459], [1.795, 2.196, 17.588], [4.3, 0.552, 19.296], [3.045, 0.569, 17.587], [1.515, 2.009, 15.566], [7.098, 0.382, 14.151], [3.19, 7.604, 23.053], [2.832, 3.92, 17.178], [1.369, 5.731, 17.147], [5.852, 5.857, 21.943], [6.966, 4.107, 21.653], [8.437, 7.606, 23.045], [6.513, 7.983, 17.324], [6.673, 2.372, 17.924], [4.443, 0.607, 21.465], [3.142, 9.406, 19.628], [7.29, 5.857, 23.468], [4.483, 9.359, 23.422], [9.984, 7.515, 19.22], [4.441, 7.611, 21.466], [3.634, 7.364, 19.467], [8.44, 0.607, 23.042], [1.718, 0.606, 21.661], [0.605, 9.354, 21.946], [7.741, 2.164, 16.248], [9.654, 4.273, 19.442], [5.626, 2.387, 19.778], [5.852, 2.356, 21.944], [5.649, 0.635, 17.68], [10.76, 3.938, 17.736], [10.588, 2.37, 19.835], [1.716, 4.107, 21.666], [2.043, 5.854, 23.484], [4.486, 5.857, 23.42], [0.525, 9.39, 19.781], [7.291, 9.358, 23.471], [3.962, 8.039, 17.615], [0.458, 0.615, 17.817], [9.688, 4.113, 21.46], [4.439, 4.111, 21.463], [9.731, 5.856, 23.424], [0.441, 5.756, 19.871], [1.718, 7.601, 21.664], [7.089, 9.697, 18.189], [5.852, 9.358, 21.947], [9.184, 3.818, 16.157], [7.945, 5.172, 15.926], [6.968, 7.608, 21.654], [5.263, 5.06, 12.645], [5.044, 10.293, 13.731], [4.962, 8.913, 15.328], [7.976, 1.072, 18.797], [10.035, 8.65, 15.744], [6.956, 5.791, 17.755], [8.395, 0.732, 15.192], [0.482, 1.585, 14.165], [3.038, 2.36, 19.329], [1.26, 8.959, 16.139], [3.039, 0.812, 12.669], [8.544, 6.066, 19.277], [8.146, 3.771, 18.204], [3.4, 8.84, 12.931], [10.748, 5.022, 15.522], [2.72, 5.97, 15.738], [4.085, 4.774, 16.073], [8.449, 9.808, 16.455], [8.652, 9.11, 19.232], [0.34, 5.806, 13.477], [4.541, 3.633, 14.777], [4.474, 7.035, 12.084]]}, "notes_on_the_results": {"known_limit": "Where our DFT code holds a lanthanide's 4f shell in the core, it uses pslibrary's PAW files with an added f projector. That projector was set by agreement with VASP, so a repeat in VASP isn't wholly independent. "}, "run_times": ["melt and quench of 2 cells with the learned potential PET-MAD, 64 runs (166 atoms): 2,041 to 7,983 s each on 4 vCPUs (AMD EPYC, Intel Xeon).", "r²SCAN relaxation in our DFT code, 128 runs (166 atoms): 125 to 1,268 s each on 16 vCPUs (AMD EPYC, Intel Xeon).", "HSE06 single point in our DFT code, 4 runs (166 atoms): 578 to 921 s each on 16 vCPUs (AMD EPYC, Intel Xeon)."]}